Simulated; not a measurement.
{"formula": "Sr3Mg2Cu2As4", "space_group": "P-3m1", "property": "point defect", "of": {"defect": "Mg on Sr's site", "site": ["Sr", "2c", 0, 0, 0.265]}, "method": {"name": "r²SCAN supercell at one k-point, searched from several starting structures in PBEsol, corrected for its size, and set against HSE06's band edges", "program": "VASP 6.6.1, with our DFT code for the band edges and the permittivity, and pydefect 0.10.1 for the correction"}, "notes": ["An electron that might trap itself beside it wasn't sought. Only the nearest neighbours are listed, so longer bonds may be left out."], "structure": {"cell": {"a": 4.317, "c": 15.979}, "sites": [["Sr", "1a", 0, 0, 0], ["Sr", "2c", 0, 0, 0.265], ["Mg", "2d", "1/3", "2/3", 0.4405], ["Cu", "2d", "1/3", "2/3", 0.867], ["As", "2d", "1/3", "2/3", 0.1325], ["As", "2d", "1/3", "2/3", 0.6113]], "relaxed_in": "r²SCAN", "starting_structure": "a calculated one from the Alexandria database"}, "values": {"host_band_gap_eV": 1.0, "stable_charges": [0], "transition_levels": [], "formation_energy_with_fermi_level_at_valence_band_top_eV": {"0": 1.08}, "formation_energy_with_fermi_level_in_mid_gap_eV": 1.08, "growth_for_these_energies": {"favours_the_defect": "most", "chemical_potentials_from_elements_at_0_K_eV": {"Mg": -1.38, "Sr": -2.62}, "in_equilibrium_with": ["the phases into which the crystal would decompose, in its place", "elemental Cu", "solid SrCuAs from the Materials Project", "solid SrMg₂As₂ from the Materials Project", "solid SrCu₂As₂ (structure by analogy)"]}, "opposite_growth": {"chemical_potentials_from_elements_at_0_K_eV": {"Mg": -0.72, "Sr": -1.3}, "in_equilibrium_with": ["the phases into which the crystal would decompose, in its place", "solid SrMg₂As₂ from the Materials Project", "solid Sr₂MgAs₂ from OQMD"], "adds_to_formation_energy_eV": 0.66}}, "ground_state": {"method": "r²SCAN", "program": "our DFT code", "energy_above_hull_meV_per_atom": 7, "magnetic_order": "none"}, "notes_on_the_results": {"notes": ["Charges from +2 to −2 were calculated, in a supercell of 77 atoms whose images lie 11.4 Å apart. There, at one mean-value k-point, away from Γ, VASP relaxed 16 defect structures with PBEsol, and then, with r²SCAN, the best at each charge that the defect held. A relaxation stops, often at its first step in the second functional, once it is predicted to gain under 4 meV more in the first or 8 meV in the second, and that gain is counted. One that runs out of steps may have up to 50 meV left. The size correction (after Kumagai and Oba) uses a static permittivity of 15.8 to 16.1 by axis. Of two sites it is on the one that is lowest at a charge of 0, by 0.02 eV in PBEsol. Its other charges were started only there, and on another site its levels may differ.", "Aligned by the mean electrostatic potential, HSE06's valence-band top lies 0.31 eV below r²SCAN's, and its conduction-band bottom 0.11 eV above r²SCAN's, whose gap is 0.58 eV with the supercell's settings. Unless it is said below, a deep level stays put while those edges move, so its depth changes by that edge's shift.", "The defect is neutral at every Fermi level, with no level in the gap.", "At a charge of 0, it has 6 As at 3.07 to 3.23 Å, 3 Cu at 3.16 Å and 3 Mg at 3.72 to 3.75 Å, where Sr had 6 As at 3.18 to 3.27 Å, 3 Cu at 3.27 Å and 3 Mg at 3.75 Å.", "These energies put the crystal 7 meV per atom above its competing phases of other formulas, which is within the functional's error, so it is taken as level with them, which narrows the chemical potentials' range or fixes them.", "The remaining notes are on the crystal's structure and ground state.", "At its size, the gap in r²SCAN is typically 20 to 40% too narrow, by our tests, and can be under half the real one."], "on_the_method": {"known_error": "This sort of defect wasn't checked systematically, but donors' levels deeper than 0.1 eV were 0.4 eV from measured ones on average, and anion vacancies' 0.6 eV; formation energies were 0.5 eV off for Schottky and Frenkel pairs, nearly all in halides, and a like calculation of neutral oxygen vacancies was 0.8 eV off."}}, "run_times": {"this_property": ["Our DFT code, r²SCAN single point (11 atoms, 54 k-points): 9 s on 4 vCPUs (AMD EPYC).", "Our DFT code, HSE06 single point with band energies, 2 runs (11 atoms, 98 k-points, bands at 1 k-point): 71 to 73 s each on 16 vCPUs (AMD EPYC).", "Our DFT code, r²SCAN single point with band energies (11 atoms, 98 k-points, bands at 4 k-points): 9 s on 4 vCPUs (AMD EPYC).", "Our DFT code, r²SCAN DFPT Γ-point phonons, permittivity and Born charges with their ground state (11 atoms, 98 k-points, 242-point k-mesh for the density and further k-points of its own for the field's response): 2.4 min on 16 vCPUs (AMD EPYC).", "pydefect, finite-size charge corrections, 12 runs: 2 to 3 s each on 4 vCPUs (AMD EPYC), summing to 30 s.", "Its runs, timed or not, include those on the perfect crystal, and any on an element, but not those behind its hull of competing phases."]}}